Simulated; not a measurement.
{"formula": "K4CoMo4O15", "space_group": "P-1", "property": "relaxed structure and formation energy", "method": {"name": "r²SCAN+U (U = 2.3 eV on Co and 2.7 eV on Mo)", "program": "dft", "known_error": "On oxides and halides with a U in our tests, it missed measured formation enthalpies by 0.03 eV per atom and volumes by 1% on average. Its competing phases and elements may have used any of our builds. Put on one zero, their energies agreed within 0.13 meV per atom in nine of ten, but about one magnetic run in fifty ended in another state."}, "notes": ["A learned potential took the relaxation's first steps, and DFT finished it. No distortion of lower symmetry was looked for, except any that an order of spins or orbitals brings, so the crystal may be unstable against one.", "The hull is built from a list of measured and predicted phases of these elements, in the same method. Most of those were relaxed by a learned potential and then loosely by DFT, which in a few left the potential's cell as it was.", "The energies of the metals with a U, and of O₂, F₂ and Cl₂, each have a shift that is fitted to measured formation enthalpies.", "A label such as K1 counts that element's sites, in the structure's order.", "The crystal's structure is within 0.1 Å of space group P-3.", "The formation energy is relative to bcc K, Co's fitted energy, Mo's fitted energy and O₂'s fitted energy.", "Our list of phases has no other structure of this formula, so none was compared.", "In our tests on oxides, the gap in r²SCAN with a U missed measured ones by 0.5 eV on average, and was about as often too wide as too narrow.", "r²SCAN+U can choose the wrong magnetic order, or give one to a crystal that really has none.", "With a U, an order of the d orbitals can distort a crystal far more than it really does."], "caution": "Some of these results are doubtful; see the notes after them.", "values": {"formation_energy_eV_per_atom": -2.071, "energy_above_hull_meV_per_atom": 0, "band_gap_eV": 3.37, "gap_is_direct": false, "least_direct_gap_eV": 3.39, "density_g_per_cm3": 3.72, "volume_Å3_per_atom": 15.62, "magnetic_order": "antiferromagnetic", "kind_of_order_is_decided_in_this_method": true, "net_moment_μB_per_formula_unit": 0.0, "dimensions_of_bonding": 3, "is_polar": false, "nearest_neighbours_Å": {"Mo–O": 1.73, "Co–O": 2.07, "K–O": 2.62}, "neighbours": {"K1": "6 O (4 at 2.80 and 2 at 2.81 Å) [KO₆ octahedron, angles 86 to 94°]", "K2": "12 O (6 at 2.78, 2 at 3.23 and 4 at 3.24 Å) [distorted KO₁₂ icosahedron]", "K3 and K5": "8 O at 2.63 to 3.26 Å [2 more O at 3.70 to 3.78 Å]", "K4": "8 O (7 at 2.62 to 2.91 and 1 at 3.28 Å) [2 more O at 3.71 to 3.78 Å]", "Co": "6 O at 2.07 to 2.13 Å [CoO₆ octahedron, angles 76 to 99°]", "Mo1": "6 O (3 at 1.74 and 3 at 2.22 Å) [MoO₆ octahedron, uneven bonds, angles 72 to 103°]", "Mo2, Mo3 and Mo4": "4 O at 1.73 to 1.82 Å [MoO₄ tetrahedron]", "O1, O2 and O3": "1 Mo at 1.74 Å and 3 K at 2.62 to 2.84 Å", "O4, O5 and O6": "1 Mo at 1.75 Å and 4 K (2 at 2.80 to 2.84 and 2 at 3.23 to 3.28 Å)", "O7, O8 and O9": "1 Mo at 1.79 Å, 1 Co at 2.07 to 2.09 Å (Mo–O–Co 140 to 141°) and 2 K at 2.80 to 2.93 Å", "O10, O11 and O12": "2 Mo (1 at 1.82 and 1 at 2.22 Å) and 1 Co at 2.12 to 2.13 Å", "O13, O14 and O15": "1 Mo at 1.73 Å and 2 K at 2.71 to 2.78 Å"}, "shortest_distances_of_other_pairs_Å": {"Co–Mo": 3.12, "K–Mo": 3.49, "Mo–Mo": 3.77, "K–Co": 3.79, "K–K": 3.86}, "lowest_mixture_of_other_formulas": [{"formula": "K2Mo2O7", "space_group": "P-1", "share_of_atoms": 0.458, "formation_energy_eV_per_atom": -2.135, "structure_is_from": "the Materials Project"}, {"formula": "K4CoMo3O12", "space_group": "P-1", "share_of_atoms": 0.278, "formation_energy_eV_per_atom": -2.078, "structure_is_from": "the Materials Project"}, {"formula": "K2Co2Mo3O12", "space_group": "P2_1/c", "share_of_atoms": 0.264, "formation_energy_eV_per_atom": -1.942, "structure_is_from": "the Materials Project"}], "energy_above_that_mixture_meV_per_atom": -3}, "measured": ["Measured at 298 K, in space group P-3: a = 10.292 Å and c = 8.127 Å (Engel et al., Acta Crystallographica C, 2005; COD 2015212). The relaxed volume is 0.6% larger. The relaxed crystal is less symmetric than the measured one: its cell's shape differs by strains of up to 0.2%, and its atoms are displaced by up to 0.05 Å.", "Measured on K4CoMo4O15 (P-3): volume 15.53 Å³/atom (298 K, diffraction)."], "structure": {"cell": {"a": 8.163, "b": 10.295, "c": 10.299, "alpha": 119.96, "beta": 90.04, "gamma": 90}, "sites": [["K", "1a", 0, 0, 0], ["K", "1d", 0.5, 0, 0], ["K", "2i", 0.1381, 0.0926, 0.6973], ["K", "2i", 0.139, 0.3033, 0.3962], ["K", "2i", 0.1388, 0.6047, 0.9075], ["Co", "2i", 0.4717, 0.3316, 0.6663], ["Mo", "2i", 0.1457, 0.6665, 0.3335], ["Mo", "2i", 0.3645, 0.3411, 0.014], ["Mo", "2i", 0.3643, 0.9862, 0.3262], ["Mo", "2i", 0.3652, 0.6741, 0.6604], ["O", "2i", 0.054, 0.5197, 0.3454], ["O", "2i", 0.0539, 0.6547, 0.175], ["O", "2i", 0.0539, 0.825, 0.48], ["O", "2i", 0.2104, 0.2186, 0.0056], ["O", "2i", 0.2114, 0.7887, 0.7828], ["O", "2i", 0.2106, 0.994, 0.2114], ["O", "2i", 0.3406, 0.1476, 0.5084], ["O", "2i", 0.341, 0.3628, 0.8531], ["O", "2i", 0.342, 0.4919, 0.6391], ["O", "2i", 0.3442, 0.8146, 0.3352], ["O", "2i", 0.3448, 0.5215, 0.1857], ["O", "2i", 0.3448, 0.666, 0.48], ["O", "2i", 0.4402, 0.2606, 0.27], ["O", "2i", 0.441, 0.0096, 0.7386], ["O", "2i", 0.4413, 0.7292, 0.9909]], "relaxed_in": "r²SCAN+U (U = 2.3 eV on Co and 2.7 eV on Mo)", "before_relaxation": {"source": "a measured one from the Crystallography Open Database", "space_group": "P-3", "cell": {"a": 10.292, "c": 8.127}, "sites": [["K", "1a", 0, 0, 0], ["K", "1b", 0, 0, 0.5], ["K", "6g", 0.0872, 0.3919, 0.1392], ["Co", "2d", "1/3", "2/3", 0.4659], ["Mo", "2d", "1/3", "2/3", 0.858], ["Mo", "6g", 0.0143, 0.3413, 0.637], ["O", "6g", 0.0072, 0.2184, 0.7902], ["O", "6g", 0.0117, 0.2735, 0.4418], ["O", "6g", 0.1465, 0.6375, 0.3387], ["O", "6g", 0.1764, 0.6587, 0.9496], ["O", "6g", 0.184, 0.5209, 0.659]]}}, "notes_on_the_results": {"notes": ["The lowest orders that were compared lie within 1 meV per magnetic atom of each other, so in this method the crystal would order only below about 10 K, if at all, unless other pairs of spins couple more strongly.", "The crystal's relaxation began in space group P-3 with 48 atoms in the primitive cell, and didn't keep that symmetry.", "Through its 6 O, Co shares a face with 1 Mo, and corners with 6 Mo. Through its 6 O, Mo1 shares a face with 1 Co, and corners with 3 Mo (Mo–O–Mo 138°). Through their 4 O, Mo2 to Mo4 each share corners with 2 Co and 1 Mo (Mo–O–Mo 138°). That count leaves out K.", "The relaxed crystal is itself among the listed phases, one from the Materials Project, and the Materials Project or the COD lists a sample in its space group.", "Occupations of the d shells' natural orbitals, out of 1 for each spin, with U = 2.3 eV on Co and 2.7 eV on Mo: Co, majority 1.00 × 3, 0.99 × 2 and minority 0.99 × 2, 0.10 × 2, 0.04; Mo1, 0.42 × 2, 0.39 × 2, 0.37 in both spins; Mo2, 0.41 × 2, 0.39 × 2, 0.38 in both spins; Mo4, 0.41 × 2, 0.40 × 2, 0.38 in both spins. Other sites are left out.", "The electrons with a U may settle in several states, and this is the lowest that a search found in this cell. The orbitals with a U have less symmetry than the starting structure, and the atoms were free to follow.", "The band gap is indirect, from the zone-boundary point k = (0, 0, 0.5) to Γ. The least direct gap lies at the zone-boundary point k = (0, 0, 0.5). Here k is in the reciprocal axes of the conventional cell."]}, "run_times": {"relaxation_and_ground_state": ["The learned potential PET-OMat, first guess at the structure, which DFT may not use (48 atoms): 11 s on 4 vCPUs (AMD EPYC).", "r²SCAN+U single point (48 atoms, 12 k-points, spin-polarised): 54 s on 16 vCPUs (AMD EPYC).", "r²SCAN+U search for the lowest filling of the orbitals, 3 runs (48 atoms, spin-polarised, light settings): from 43 s (8 k-points) to 15 min (9 k-points) on 16 vCPUs (AMD EPYC), summing to 22 min.", "r²SCAN+U single point, 31 runs: from 13 s (48 atoms, 18 k-points, light settings) to 86 s (96 atoms, 12 k-points, spin-polarised, light settings) on 16 vCPUs (AMD EPYC), summing to 21 min.", "r²SCAN+U relaxation, 5 runs (48 atoms, spin-polarised): from 56 s (12 k-points, 6 steps) to 3.2 min (64 k-points, 2 steps) on 16 vCPUs, summing to 7.5 min.", "r²SCAN+U single point with band energies, 2 runs (48 atoms, 64 k-points, spin-polarised): 2.6 min (bands at 22 k-points) and 3.0 min (bands at 68 k-points) on 16 vCPUs (AMD EPYC).", "Together these used 15 vCPU-hours."]}}